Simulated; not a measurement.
{"formula": "Fe2CuZn", "space_group": "Cmm2", "property": "electric field gradients and quadrupole couplings", "method": {"name": "r²SCAN", "program": "dft", "known_error": "In our tests on 74 crystals, none a known magnet or with a U, 83 quadrupole couplings lay typically 10% from the measured ones, but small ones can be far off, and in four salts with nearly degenerate d orbitals Fe's Mössbauer splittings were mostly 1.6 to 3 times too large."}, "notes": ["The gradients are for atoms at rest. Vzz is the tensor's principal value of largest size. A coupling is the size of eQVzz/h, for the isotope's tabulated quadrupole moment Q (Stone, IAEA, INDC(NDS)-0833, 2021). A site's number counts its element's sites in the structure's order.", "The gradients are those of the magnetic state, whose order, uneven filling of the orbitals or slight distortion can give a site a gradient or an asymmetry that the structure's symmetry forbids. Where it makes a site's atoms differ, the largest is given. An NQR line leaves out the hyperfine field of that order, which would split it.", "The remaining notes are on the crystal's structure and ground state.", "r²SCAN puts the magnetic metals Cr, Fe and Co too low in energy beside many of their compounds, so one that has been made can seem unstable, most of all where that element is among its competing phases.", "r²SCAN can give a metal moments that are too large, or that the real one lacks, and can choose the wrong order."], "caution": "Some of these results are doubtful; see the notes after them.", "structure": {"cell": {"a": 3.108, "b": 3.941, "c": 7.954}, "sites": [["Fe", "2a", 0, 0, 0], ["Fe", "2b", 0, 0.5, 0.2437], ["Cu", "2a", 0, 0, 0.492], ["Zn", "2b", 0, 0.5, 0.7422]], "relaxed_in": "r²SCAN", "starting_structure": "a calculated one from the Alexandria database"}, "values": {"sites": {"Fe1": {"Vzz_1e21_V_per_m2": 4.43, "asymmetry": 0.06}, "Fe2": {"Vzz_1e21_V_per_m2": 2.93, "asymmetry": 0.26}, "Cu": {"Vzz_1e21_V_per_m2": -0.85, "asymmetry": 0.64, "Vzz_axis": "along b", "isotope": "63Cu", "quadrupole_coupling_size_MHz": 4.52, "highest_NQR_line_MHz": 2.41}, "Zn": {"Vzz_1e21_V_per_m2": -2.55, "asymmetry": 0.86, "isotope": "67Zn", "quadrupole_coupling_size_MHz": 7.53, "highest_NQR_line_MHz": 2.04}}}, "ground_state": {"method": "r²SCAN", "program": "dft", "energy_above_hull_meV_per_atom": 67, "magnetic_order": "antiferromagnetic", "kind_of_order_is_decided_in_this_method": false}, "notes_on_the_results": {"notes": ["By Löwdin's projections, Cu's d orbitals hold 9.78 electrons, and dxy + dx²−y² − (dxz + dyz)/2 − dz² is −0.01, with z along the axis of Vzz. These counts move charge from anions to cations, so they compare only between sites with like neighbours, and to about 0.03 electron. A positive imbalance makes Vzz more positive, but uneven p orbitals, which aren't counted, often outweigh it.", "At Fe1, Fe2 and Zn, a coarser mesh of k-points may change the gradient by up to a quarter, or by 0.04 × 10²¹ V/m² where it is small.", "Where the asymmetry is near 1, Vzz's sign and axis say little.", "The remaining notes are on the crystal's structure and ground state.", "The magnetic order is undecided, since the lowest states are too close to rank with confidence."]}, "run_times": {"this_property": ["r²SCAN single point with electric field gradients, 2 runs (8 atoms, spin-polarised): 49 s (2,028 k-points) and 91 s (4,096 k-points) on 16 vCPUs (AMD EPYC).", "r²SCAN single point (8 atoms, 2,304 k-points, spin-polarised): 81 s on 16 vCPUs (AMD EPYC).", "Together these used 59 vCPU-minutes."]}}